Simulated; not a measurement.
{"formula": "Li10B14O25Cl2", "space_group": "F23", "property": "orbital make-up of the electronic states", "method": {"name": "r²SCAN, with Löwdin's projections of the states", "program": "our DFT code", "known_error": "In our tests on 61 crystals, our DFT code and VASP agreed within 0.05 eV on a centre and 1 point on a share nine times in ten, but another choice of orbitals often changes a share by 10 to 60% of itself, and typically moves a centre by 0.1 eV, or by 0.3 for an early metal's d and 0.7 for a metal's p."}, "notes": ["Our DFT code projects the states on free atoms' orbitals, made orthogonal by Löwdin's method, and our own script averages over energy, so counts and shares are approximate.", "A shell's centre is the mean energy of the middle 80% of its filled states, over all its element's atoms, and its marks are the means around their 10% and 90% points. Its count includes its share of the bonds, so a formally empty shell has one too.", "What a shell has below the lowest energy that is counted, as in the 2s bands of N, O and F, is left out, so its count can be short.", "Energies are from the valence-band top, and states are counted down to −12 eV. A shell may have gaps between its marks, so its centre is a mean and needn't be a level. Weight in a distant band can pull a mark far out, and the centre too.", "The shares of the highest filled and the lowest empty state are means over any states that are degenerate with them. Those within 0.3 eV can differ, since a flatter band nearby can outweigh that state.", "The rest of the states lies in shells that aren't named, such as most elements' outer s, or in no orbital, as between the atoms. At the lowest empty state it is so large that the named shells are a poor description. Most metals' empty p shells aren't projected on, so their neighbours' counts and shares take in part of that weight.", "The remaining notes are on the crystal's structure and ground state.", "The gap in r²SCAN is typically 20 to 30% too narrow, by our tests."], "structure": {"cell": {"a": 12.093}, "sites": [["Li", "16e", 0.1153, 0.1153, 0.1153], ["Li", "24f", 0.2929, 0, 0], ["B", "16e", 0.3309, 0.3309, 0.3309], ["B", "16e", 0.8507, 0.8507, 0.8507], ["B", "24g", 0.5007, 0.25, 0.25], ["O", "4c", 0.25, 0.25, 0.25], ["O", "48h", 0.0677, 0.1507, 0.7719], ["O", "48h", 0.0702, 0.2316, 0.3477], ["Cl", "4a", 0, 0, 0], ["Cl", "4b", 0.5, 0.5, 0.5]], "relaxed_in": "r²SCAN", "starting_structure": "a calculated one from the Materials Project"}, "values": {"filled_shells": {"B 2p": {"electrons_per_atom": 1.1, "centre_eV": -4.9, "lower_mark_eV": -7.0, "upper_mark_eV": -1.8}, "O 2p": {"electrons_per_atom": 5.0, "centre_eV": -2.69, "lower_mark_eV": -6.9, "upper_mark_eV": -0.3}, "Cl 3p": {"electrons_per_atom": 5.7, "centre_eV": -1.29, "lower_mark_eV": -2.2, "upper_mark_eV": -0.5}}, "shares_within_0.3_eV_of_the_valence_band_top_percent": {"O 2p": 93, "Cl 3p": 5, "B 2p": 1, "the rest": 2}, "shares_within_0.3_eV_of_the_conduction_band_bottom_percent": {"B 2p": 53, "O 2p": 21, "the rest": 26}, "shares_of_the_highest_filled_state_percent": {"O 2p": 98, "B 2p": 1, "the rest": 2}, "shares_of_the_lowest_empty_state_percent": {"B 2p": 39, "O 2p": 14, "the rest": 47}}, "ground_state": {"method": "r²SCAN", "program": "our DFT code", "energy_above_hull_meV_per_atom": 0, "magnetic_order": "none"}, "run_times": {"this_property": ["Our DFT code, r²SCAN single point with density of states (51 atoms, 4×4×4 k-mesh, 8×8×8 k-mesh for the density of states): 48 s on 16 vCPUs (AMD EPYC)."]}}